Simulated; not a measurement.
{"formula": "PdIrTeO6", "space_group": "P-31c", "property": "electric field gradients and quadrupole couplings", "method": {"name": "r²SCAN", "program": "dft", "known_error": "These runs use the DFT code's usual PAW data, as the ground state did."}, "notes": ["The gradients are for atoms at rest. Vzz is the tensor's principal value of largest size. A coupling is the size of eQVzz/h, for the isotope's tabulated quadrupole moment Q (Stone, IAEA, INDC(NDS)-0833, 2021).", "Spin–orbit coupling is left out, which can move the gradients at and beside Ir and Te. In our tests it moved some heavy elements' by next to nothing, and Bi's in Bi₂Se₃ by over half.", "The gradients are those of the magnetic state, whose order, uneven filling of the orbitals or slight distortion can give a site a gradient or an asymmetry that the structure's symmetry forbids. Where it makes a site's atoms differ, the largest is given. An NQR line leaves out the hyperfine field of that order, which would split it.", "The gradient at Ir depends on how its open d shell is filled, which spin–orbit coupling, left out here, can change. In our tests on four salts of Fe with nearly degenerate d orbitals, the splittings were mostly 1.6 to 3 times too large.", "The remaining notes are on the crystal's structure and ground state.", "Without a U, r²SCAN can turn an insulating oxide or halide with moments into a metal.", "r²SCAN can give a metal moments that are too large, or that the real one lacks, and can choose the wrong order."], "caution": "Some of these results are doubtful; see the notes after them.", "structure": {"cell": {"a": 5.199, "c": 9.028}, "sites": [["Pd", "2b", 0, 0, 0], ["Ir", "2c", "1/3", "2/3", 0.25], ["Te", "2d", "2/3", "1/3", 0.25], ["O", "12i", -0.0039, 0.3583, 0.1322]], "relaxed_in": "r²SCAN", "starting_structure": "a calculated one from the Alexandria database"}, "values": {"sites": {"Pd": {"Vzz_1e21_V_per_m2": null}, "Ir": {"Vzz_1e21_V_per_m2": -8.83, "asymmetry": 0.01, "Vzz_axis": "along c", "isotope": "191Ir", "quadrupole_coupling_size_MHz": 174, "highest_NQR_line_MHz": 87.1}, "Te": {"Vzz_1e21_V_per_m2": 7.2, "asymmetry": 0.01}, "O": {"Vzz_1e21_V_per_m2": -12.8, "asymmetry": 0.36, "isotope": "17O", "quadrupole_coupling_size_MHz": 7.91, "highest_NQR_line_MHz": 2.31}}}, "ground_state": {"method": "r²SCAN", "program": "dft", "energy_above_hull_meV_per_atom": 86, "magnetic_order": "ferrimagnetic"}, "notes_on_the_results": {"notes": ["In 10²¹ V/m², Vzz comes out as −0.88 (asymmetry 0.01) at Pd. That isn't given as a value, since it's what is left of large parts that cancel, on which our codes have disagreed.", "By Löwdin's projections in the DFT code, Ir's d orbitals hold 7.03 electrons, and dxy + dx²−y² − (dxz + dyz)/2 − dz² is −0.21, with z along the axis of Vzz. These counts move charge from anions to cations, so they compare only between sites with like neighbours, and to about 0.03 electron. A positive imbalance makes Vzz more positive, but uneven p orbitals, which aren't counted, often outweigh it.", "The gradient at Ir is less sure than the known error says.", "At Te and O, a coarser mesh of k-points may change the gradient by up to a quarter, or by 0.04 × 10²¹ V/m² where it is small."]}, "run_times": {"this_property": ["r²SCAN single point with electric field gradients (18 atoms, 864 k-points, spin-polarised): 91 s on 16 vCPUs (Intel Xeon).", "r²SCAN single point with electric field gradients on a coarser k-mesh as a check (18 atoms, 432 k-points, spin-polarised): 54 s on 16 vCPUs (Intel Xeon).", "r²SCAN single point (18 atoms, 432 k-points, spin-polarised): 76 s on 16 vCPUs (AMD EPYC).", "Together these used 59 vCPU-minutes."]}}